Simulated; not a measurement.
{"material": "amorphous SiO₂/largely crystalline HfO₂ with an oxide layer of 50% Mg and 50% Th", "family": "dipole layers between amorphous silica and largely crystalline hafnia", "design": {"dopant": "Th", "codopant": "Mg", "share": 50}, "added_cations_1e14_per_cm2": {"Mg": 3.63, "Th": 3.63}, "method": "Learned potentials made this structure. NEP89 quenched the two films, and PET-MAD relaxed them, and then, with every mass set to 25 u, melted the middle of the stack at 5000 K, held it at 3200 K for 4.5 ps, cooled it to 1400 K in 9 ps and then to 100 K, and relaxed it. r²SCAN at 500 eV (PAW, Γ point, dipole correction) then relaxed it for up to 12 steps, towards 0.12 eV/Å. Atoms tagged 0 stayed where the potentials put them, and those tagged 2 moved as one body. The undoped stacks' and crystalline oxides' values were calculated beforehand in the DFT code, with the same PAW files. A threshold shift is the vacuum step of a blank, which is the same stack with a layer of HfO₂, less this stack's.", "check_against_measurements": "This method missed its check: for six elements, differences between mean shifts were 0.32 V off, where 0.25 was allowed and predicting no change gives 0.44. That supports a large change's direction, and not its size. The other quantities are unchecked. No measured shift was compared for Th.", "limits": "There is no silicon channel, gate metal or fixed charge, and the layer was put at the interface by hand. The potentials have no explicit long-range electrostatics. PET-MAD's energies favour large dipoles more than r²SCAN's do, so it probably exaggerates differences between layers. The slab's free faces can set its gap. The melt's height is fixed by an assumed volume for each oxide, which the added thickness mostly repeats.", "note": "This is one small glass. Its step scatters from glass to glass by 0.6 to 1.2 V, depending on the layer, so only the mean of many is a prediction. A state's shares are as the DFT code divides it among the atoms, and another division would give other shares.", "zero_of_the_shifts": "The blank only adds HfO₂ to HfO₂, which should shift nothing, yet its vacuum step lies 0.26 ± 0.05 V from that of the stack with no layer, for an unknown cause. So the zero of these shifts is unsure by about that much, and those from the blank were mostly more negative than the measured ones.", "threshold_shift_of_all_cells_V": {"mean": -0.279, "standard_error": 0.066, "cells": 128, "mean_from_the_stack_with_no_layer": -0.014}, "r2SCAN": {"vacuum_step_hafnia_less_silica_eV": -1.426, "slab_gap_eV": 4.252, "highest_filled_state_shares": {"O": 0.94, "Si": 0.03, "Hf": 0.0, "Mg": 0.02, "Th": 0.01}, "lowest_empty_state_shares": {"O": 0.4, "Si": 0.0, "Hf": 0.6, "Mg": 0.0, "Th": 0.0}, "threshold_shift_V": -0.254, "largest_force_left_eV_per_angstrom": 0.251, "dopants": {"Mg": {"effective_coordination_number": 3.67, "oxygen_bond_angstrom": 1.975, "share_of_its_oxygens_on_Si": 0.73, "share_of_its_oxygens_on_Hf": 0.27}, "Th": {"effective_coordination_number": 5.79, "oxygen_bond_angstrom": 2.332, "share_of_its_oxygens_on_Si": 0.6, "share_of_its_oxygens_on_Hf": 0.35}}, "Si_O_Si_bridges": 39, "oxygens_on_one_Si": 18, "O_O_bonds": 0}, "structure_from_the_learned_potentials": {"cell_angstrom": [10.5, 10.5, 29.0], "elements": "O O Si O O Si O Si Si O O O Si O O O O O O O O O O Si O O O O O Si Si O Si Si O O O O Si O O O O Si Si O Si Si Si O O Si Si O Si O O O Si O O O Si O Si O O Si O O O Si O O Hf O O O Hf O Hf O O O O O O Hf O O Hf O O O O O Hf O Hf O Hf O Hf O Hf Hf O Hf Hf Hf O Hf O O Hf O O Hf O Hf O Hf O O O O O O O O Hf Hf O Hf O O O O Hf O Hf O O O Mg O O O Th Mg O O O Mg O O O Th Th O O O Mg Th", "tags": "10111001000001111011110001100110010111100010001010000010110100100001101012122121121112211211112112221122221222212121212211221221111211122221121211111111111111111111", "positions_angstrom": [[6.3, 7.163, 11.037], [4.267, 9.809, 8.89], [2.451, 2.709, 10.646], [0.048, 0.799, 14.972], [1.338, 2.544, 11.774], [1.011, 0.326, 6.843], [6.202, 9.382, 6.969], [4.636, 3.792, 12.633], [4.406, 6.244, 7.311], [1.91, 1.123, 5.741], [3.037, 5.492, 7.702], [6.726, 3.792, 5.282], [10.164, 8.204, 6.73], [1.166, 6.688, 10.149], [5.318, 2.578, 13.417], [0.046, 9.819, 12.573], [8.772, 3.506, 11.516], [7.624, 4.59, 7.7], [2.12, 9.518, 10.624], [4.563, 3.704, 16.059], [3.913, 3.056, 11.373], [2.989, 1.316, 9.986], [8.337, 10.475, 7.96], [10.288, 6.881, 9.271], [7.386, 8.302, 9.008], [2.045, 3.818, 9.504], [8.126, 8.809, 11.817], [5.408, 3.419, 7.563], [9.9, 5.67, 8.265], [1.579, 9.582, 12.177], [5.16, 6.571, 12.01], [10.489, 1.35, 7.548], [3.357, 1.663, 6.268], [2.018, 6.686, 11.524], [8.288, 2.269, 6.628], [8.481, 1.026, 16.584], [1.398, 5.403, 12.408], [0.316, 2.718, 18.029], [7.705, 7.862, 10.57], [9.252, 4.658, 5.778], [2.946, 2.609, 7.549], [0.332, 9.541, 6.117], [2.511, 0.081, 13.068], [2.288, 4.052, 7.877], [7.985, 3.82, 6.31], [8.599, 2.178, 9.264], [7.785, 2.749, 10.558], [4.647, 9.438, 7.349], [2.797, 10.336, 9.398], [0.233, 6.815, 6.095], [1.908, 10.267, 8.067], [6.268, 4.406, 8.553], [8.918, 1.454, 7.866], [4.84, 5.424, 5.946], [8.18, 5.606, 15.056], [10.433, 8.205, 8.344], [1.649, 7.932, 12.536], [6.583, 3.744, 9.964], [7.622, 9.087, 7.623], [9.077, 6.948, 10.371], [4.16, 0.255, 6.496], [5.475, 5.844, 8.52], [8.944, 0.732, 15.055], [4.175, 7.852, 7.102], [10.364, 5.351, 6.733], [8.543, 8.26, 6.57], [1.026, 4.237, 6.876], [1.972, 4.835, 13.87], [3.623, 6.608, 11.343], [4.233, 2.712, 5.352], [7.015, 1.476, 11.217], [5.255, 3.833, 5.967], [0.233, 4.424, 20.033], [6.668, 0.876, 23.658], [9.613, 4.475, 18.167], [6.671, 4.375, 23.668], [1.417, 0.874, 23.659], [8.105, 1.699, 14.085], [2.712, 9.616, 23.29], [5.562, 7.858, 20.032], [6.64, 6.147, 19.503], [9.438, 2.624, 21.899], [5.454, 0.859, 20.172], [7.87, 8.515, 18.625], [10.43, 9.807, 18.15], [9.11, 7.876, 23.711], [6.716, 6.122, 21.706], [9.645, 7.859, 18.138], [8.516, 6.025, 18.924], [6.713, 9.625, 21.701], [1.823, 6.068, 19.539], [5.292, 9.702, 18.103], [10.314, 7.892, 16.089], [2.802, 7.896, 19.796], [6.717, 2.632, 21.704], [0.44, 6.11, 17.995], [1.663, 2.739, 19.624], [1.465, 6.12, 21.706], [2.715, 2.619, 23.292], [6.669, 7.877, 23.66], [6.612, 9.709, 19.601], [5.865, 4.362, 19.991], [7.964, 9.622, 23.285], [4.185, 9.618, 21.899], [0.051, 0.873, 22.185], [7.965, 2.622, 23.289], [5.305, 0.484, 15.716], [7.965, 6.122, 23.291], [2.714, 6.117, 23.294], [0.05, 7.872, 22.185], [3.858, 7.87, 23.716], [1.712, 1.505, 14.299], [3.863, 4.368, 23.718], [7.926, 0.764, 19.519], [5.299, 7.87, 22.188], [4.466, 8.037, 16.097], [4.187, 6.12, 21.906], [3.954, 0.668, 17.378], [1.417, 7.869, 23.661], [0.054, 4.373, 22.189], [2.939, 6.42, 17.641], [1.574, 9.681, 19.459], [9.109, 0.87, 23.71], [9.436, 9.624, 21.893], [5.874, 10.169, 12.953], [3.857, 0.864, 23.712], [1.467, 2.629, 21.705], [2.794, 4.337, 19.534], [2.737, 1.122, 19.059], [8.212, 3.07, 18.548], [4.174, 7.956, 18.23], [5.304, 4.372, 22.193], [2.104, 5.967, 14.968], [6.514, 2.47, 19.512], [2.725, 1.33, 15.898], [4.19, 2.622, 21.905], [1.463, 9.62, 21.702], [9.113, 4.371, 23.712], [5.299, 0.87, 22.186], [0.246, 7.936, 19.899], [9.5, 1.144, 18.376], [1.42, 4.372, 23.667], [8.395, 9.765, 14.515], [9.437, 6.122, 21.902], [10.366, 3.819, 12.385], [3.53, 4.461, 13.622], [5.086, 7.18, 13.509], [1.091, 3.52, 14.17], [6.33, 2.511, 15.603], [5.249, 1.201, 11.984], [2.734, 9.438, 17.775], [5.478, 2.054, 17.865], [9.262, 5.705, 13.815], [1.424, 6.847, 16.472], [5.606, 6.37, 17.843], [0.318, 0.939, 20.063], [6.772, 4.784, 14.999], [9.674, 7.988, 13.851], [5.962, 9.016, 14.726], [5.555, 4.999, 12.16], [7.728, 7.212, 15.113], [8.972, 4.95, 16.331], [7.797, 0.173, 12.479], [4.592, 5.772, 15.737]]}, "structure_after_r2SCAN": {"cell_angstrom": [10.5, 10.5, 29.0], "elements": "O O Si O O Si O Si Si O O O Si O O O O O O O O O O Si O O O O O Si Si O Si Si O O O O Si O O O O Si Si O Si Si Si O O Si Si O Si O O O Si O O O Si O Si O O Si O O O Si O O Hf O O O Hf O Hf O O O O O O Hf O O Hf O O O O O Hf O Hf O Hf O Hf O Hf Hf O Hf Hf Hf O Hf O O Hf O O Hf O Hf O Hf O O O O O O O O Hf Hf O Hf O O O O Hf O Hf O O O Mg O O O Th Mg O O O Mg O O O Th Th O O O Mg Th", "tags": "10111001000001111011110001100110010111100010001010000010110100100001101012122121121112211211112112221122221222212121212211221221111211122221121211111111111111111111", "positions_angstrom": [[6.291, 7.17, 11.002], [4.267, 9.809, 8.89], [2.485, 2.729, 10.601], [-0.016, 0.967, 14.652], [1.569, 2.489, 11.875], [1.011, 0.326, 6.843], [6.202, 9.382, 6.969], [4.525, 3.854, 12.498], [4.406, 6.244, 7.311], [1.91, 1.123, 5.741], [3.037, 5.492, 7.702], [6.726, 3.792, 5.282], [10.164, 8.204, 6.73], [1.188, 6.746, 10.075], [5.242, 2.633, 13.214], [0.042, 9.933, 12.291], [8.756, 3.544, 11.459], [7.624, 4.59, 7.7], [2.176, 9.476, 10.564], [4.493, 3.935, 15.808], [3.974, 3.228, 11.107], [3.036, 1.313, 9.986], [8.337, 10.475, 7.96], [10.288, 6.881, 9.271], [7.386, 8.302, 9.008], [1.946, 3.784, 9.474], [8.089, 8.876, 11.73], [5.408, 3.419, 7.563], [9.9, 5.67, 8.265], [1.598, 9.635, 12.081], [5.098, 6.665, 11.955], [10.489, 1.35, 7.548], [3.357, 1.663, 6.268], [1.976, 6.76, 11.476], [8.288, 2.269, 6.628], [8.42, 1.275, 16.294], [1.266, 5.507, 12.302], [0.281, 3.093, 17.672], [7.692, 7.856, 10.54], [9.252, 4.658, 5.778], [2.946, 2.609, 7.549], [0.332, 9.541, 6.117], [2.499, 0.089, 13.015], [2.288, 4.052, 7.877], [7.985, 3.82, 6.31], [8.599, 2.178, 9.264], [7.766, 2.791, 10.514], [4.647, 9.438, 7.349], [2.815, 10.343, 9.376], [0.233, 6.815, 6.095], [1.908, 10.267, 8.067], [6.268, 4.406, 8.553], [8.918, 1.454, 7.866], [4.84, 5.424, 5.946], [8.02, 5.92, 14.825], [10.433, 8.205, 8.344], [1.613, 8.001, 12.499], [6.584, 3.821, 9.979], [7.622, 9.087, 7.623], [9.085, 6.958, 10.385], [4.16, 0.255, 6.496], [5.475, 5.844, 8.52], [8.889, 0.978, 14.767], [4.175, 7.852, 7.102], [10.364, 5.351, 6.733], [8.543, 8.26, 6.57], [1.026, 4.237, 6.876], [1.816, 4.897, 13.741], [3.576, 6.671, 11.275], [4.233, 2.712, 5.352], [6.933, 1.528, 11.07], [5.255, 3.833, 5.967], [0.181, 4.821, 19.677], [6.607, 1.293, 23.287], [9.596, 4.836, 17.817], [6.61, 4.793, 23.296], [1.356, 1.291, 23.287], [8.06, 1.98, 13.826], [2.652, 10.034, 22.918], [5.48, 8.271, 19.678], [6.614, 6.589, 19.138], [9.377, 3.041, 21.528], [5.39, 1.257, 19.804], [7.797, 8.834, 18.337], [10.364, 10.176, 17.818], [9.049, 8.293, 23.339], [6.655, 6.54, 21.335], [9.586, 8.215, 17.803], [8.478, 6.38, 18.559], [6.652, 10.043, 21.33], [1.755, 6.452, 19.198], [5.255, 10.036, 17.694], [10.29, 8.242, 15.764], [2.716, 8.308, 19.464], [6.656, 3.05, 21.333], [0.393, 6.497, 17.635], [1.621, 3.126, 19.262], [1.404, 6.537, 21.335], [2.654, 3.037, 22.921], [6.608, 8.294, 23.288], [6.539, 10.113, 19.224], [5.852, 4.785, 19.602], [7.903, 10.04, 22.913], [4.124, 10.036, 21.528], [-0.01, 1.291, 21.813], [7.904, 3.039, 22.917], [5.227, 0.796, 15.406], [7.904, 6.54, 22.92], [2.653, 6.535, 22.922], [-0.011, 8.29, 21.814], [3.797, 8.287, 23.345], [1.624, 1.718, 13.938], [3.802, 4.786, 23.347], [7.878, 1.146, 19.191], [5.238, 8.288, 21.817], [4.184, 8.312, 15.779], [4.126, 6.538, 21.534], [3.875, 1.053, 17.019], [1.356, 8.287, 23.29], [-0.007, 4.79, 21.818], [2.889, 6.744, 17.395], [1.506, 10.082, 19.103], [9.048, 1.288, 23.338], [9.375, 10.041, 21.522], [5.756, 10.236, 12.695], [3.796, 1.282, 23.34], [1.406, 3.047, 21.334], [2.742, 4.722, 19.227], [2.683, 1.509, 18.724], [8.185, 3.428, 18.173], [4.086, 8.341, 17.91], [5.243, 4.79, 21.821], [2.052, 6.052, 14.803], [6.486, 2.87, 19.159], [2.655, 1.683, 15.564], [4.129, 3.04, 21.534], [1.402, 10.038, 21.331], [9.052, 4.788, 23.341], [5.238, 1.288, 21.815], [0.168, 8.312, 19.555], [9.45, 1.528, 18.048], [1.359, 4.79, 23.295], [8.28, 10.036, 14.235], [9.376, 6.54, 21.531], [9.853, 4.322, 12.68], [3.293, 4.33, 13.437], [5.002, 7.35, 13.407], [0.772, 3.727, 14.066], [6.31, 2.778, 15.332], [5.135, 1.283, 11.745], [2.668, 9.832, 17.436], [5.497, 2.366, 17.527], [9.02, 5.94, 13.511], [1.461, 7.277, 16.13], [5.57, 6.788, 17.487], [0.262, 1.348, 19.707], [6.644, 5.073, 14.799], [9.583, 8.261, 13.588], [5.809, 9.272, 14.57], [5.451, 5.108, 12.209], [7.644, 7.51, 14.924], [8.912, 5.254, 16.002], [7.665, 0.264, 12.314], [4.466, 5.992, 15.546]]}, "run_times": ["melt and quench of 2 cells with the learned potential PET-MAD, 64 runs (164 atoms): 2,047 to 6,307 s each on 4 vCPUs (AMD EPYC, Intel Xeon).", "r²SCAN relaxation, 128 runs (164 atoms): 174 to 1,179 s each on 16 vCPUs (AMD EPYC, Intel Xeon).", "HSE06 single point, 4 runs (164 atoms): 700 to 747 s each on 16 vCPUs (AMD EPYC)."]}